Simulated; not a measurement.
{"formula": "La2Co2In", "space_group": "Immm", "property": "plasma frequency and Fermi velocity", "method": {"name": "r²SCAN", "program": "The DFT code and BoltzTraP2 26.3.1", "known_error": "In our tests on 28 metals, its plasma frequencies missed the measured ones by 13% in the median and were mostly too high, most of all in the magnets Fe and FeSn, at 1.7 and 2.6 times the measured."}, "notes": ["BoltzTraP2 interpolated the bands from 1904 irreducible k-points. The sums over the Fermi surface are at 300 K, without spin–orbit coupling. The plasma frequency is Drude's, unscreened. All electrons are taken to have one mean free path λ, which isn't calculated. Correlations that make electrons heavier are left out.", "These are the figures of the magnetic order that is given, and can change much with that order.", "The remaining notes are on the crystal's structure and ground state.", "r²SCAN puts the magnetic metals Cr, Fe and Co too low in energy beside many of their compounds, so one that has been made can seem unstable, most of all where that element is among its competing phases.", "r²SCAN can give a metal moments that are too large, or that the real one lacks, and can choose the wrong order."], "caution": "The crystal's structure or ground state is in some doubt; see the notes after the results.", "values": {"plasma_frequency_eV": 2.47, "rms_fermi_velocity_1e5_m_per_s": 2.38, "resistivity_times_mean_free_path_1e-16_ohm_m2": 20.7, "lowest_plasma_frequency_eV": 2.18, "highest_plasma_frequency_eV": 2.9, "resistivity_times_mean_free_path_along_best_axis_1e-16_ohm_m2": 15.8, "resistivity_times_mean_free_path_along_worst_axis_1e-16_ohm_m2": 24.9}, "structure": {"cell": {"a": 4.276, "b": 5.771, "c": 9.371}, "sites": [["La", "4i", 0, 0, 0.3023], ["Co", "4g", 0, 0.3091, 0], ["In", "2b", 0, 0.5, 0.5]], "relaxed_in": "r²SCAN", "starting_structure": "a guess, made by putting other elements into a known structure and scaling its cell"}, "ground_state": {"method": "r²SCAN", "program": "dft", "energy_above_hull_meV_per_atom": 153, "magnetic_order": "antiferromagnetic", "kind_of_order_is_decided_in_this_method": false}, "notes_on_the_results": {"notes": ["The plasma frequency is 2.90 eV along b, 2.25 along c and 2.18 along a, with a root mean square of 2.47. On their own k-mesh, these sums have 0.95 states per eV and atom at the Fermi level.", "The resistivity times λ is 15.8 × 10⁻¹⁶ Ω m² along b, 24.1 along a and 24.9 along c, with a harmonic mean of 20.7.", "The remaining notes are on the crystal's structure and ground state.", "Another structure of this formula, one from Alexandria in space group Cmmm, lies 91 meV per atom below the crystal.", "The magnetic order is undecided, since the lowest states are too close to rank with confidence.", "In its magnetic order, a distortion strains the crystal by up to 1.1% and shifts atoms by up to 0.04 Å, which is averaged out in the structure that is given."]}, "run_times": {"this_property": ["r²SCAN single point with band energies, 10 runs (10 atoms, 432 k-points, spin-polarised): from 46 s (bands at 634 k-points) to 1.7 min (bands at 320 k-points) on 16 vCPUs, summing to 13 min.", "BoltzTraP2, band interpolation and Boltzmann transport, 4 runs (10 atoms, 14 bands): from 3 s (107 irreducible k-points) to 17 s (1,904 irreducible k-points) on 4 vCPUs (Intel Xeon), summing to 30 s.", "Together these used 3.4 vCPU-hours."]}}